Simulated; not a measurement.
{"formula": "Sr2Pt3GaSi4", "space_group": "P-4m2", "property": "relaxed structure and formation energy", "method": {"name": "r²SCAN", "program": "our DFT code", "known_error": "On alloys and other crystals with few anions or none in our tests, it missed measured formation enthalpies by 0.05 eV per atom and volumes by 1.5% on average. Its competing phases and elements may have used one too. Put on one zero, their energies agreed within 0.13 meV per atom in nine of ten, but about one magnetic run in fifty ended in another state."}, "notes": ["A learned potential took the relaxation's first steps, and DFT finished it. No distortion of lower symmetry was looked for, except any that an order of spins or orbitals brings, so the crystal may be unstable against one.", "The values with spin–orbit coupling rest on a further run, with no atom moved. All the others leave it out. In our tests on six compounds, our DFT code and VASP differed by 0.01 eV per atom on average in the coupling's effect on the formation energy.", "The hull is built from a list of measured and predicted phases of these elements, in the same method. Most of those were relaxed by a learned potential and then loosely by DFT, which in a few left the potential's cell as it was.", "In our tests the cohesive energies of 22 transition metals missed by 0.4 eV per atom on average, and a compound carries its elements' errors in proportion.", "The states at the Fermi level are averaged over about 0.1 eV.", "A label such as Pt1 counts that element's sites, in the structure's order.", "The formation energy is relative to fcc Sr (ferromagnetic in r²SCAN, unlike the real metal; the moments lower that metal by about 8 meV per Sr atom), fcc Pt, α-Ga and diamond Si.", "Our list of phases has no other structure of this formula, so none was compared."], "structure": {"cell": {"a": 4.271, "c": 10.139}, "sites": [["Sr", "2g", 0, 0.5, 0.2524], ["Pt", "1a", 0, 0, 0], ["Pt", "2g", 0, 0.5, 0.6188], ["Ga", "1b", 0.5, 0.5, 0], ["Si", "1c", 0.5, 0.5, 0.5], ["Si", "1d", 0, 0, 0.5], ["Si", "2g", 0, 0.5, 0.8617]], "relaxed_in": "r²SCAN", "before_relaxation": {"source": "a calculated one from the Alexandria database", "space_group": "P-4m2", "cell": {"a": 4.293, "c": 10.222}, "sites": [["Sr", "2g", 0, 0.5, 0.2525], ["Pt", "1a", 0, 0, 0], ["Pt", "2g", 0, 0.5, 0.6185], ["Ga", "1b", 0.5, 0.5, 0], ["Si", "1c", 0.5, 0.5, 0.5], ["Si", "1d", 0, 0, 0.5], ["Si", "2g", 0, 0.5, 0.8606]]}}, "values": {"formation_energy_eV_per_atom": -0.848, "energy_above_hull_meV_per_atom": 12, "cohesive_energy_eV_per_atom": 5.06, "band_gap_eV": 0.0, "states_at_fermi_level_per_eV_per_atom": 0.34, "unenhanced_sommerfeld_coefficient_mJ_per_K2_per_mol_of_atoms": 0.81, "density_g_per_cm3": 8.46, "volume_Å3_per_atom": 18.49, "magnetic_order": "none", "formation_energy_with_spin_orbit_eV_per_atom": -0.838, "band_gap_with_spin_orbit_eV": 0.0, "states_at_fermi_level_with_spin_orbit_per_eV_per_atom": 0.35, "dimensions_of_bonding": 3, "is_polar": false, "nearest_neighbours_Å": {"Pt–Si": 2.45, "Ga–Si": 2.55, "Sr–Si": 3.23}, "neighbours": {"Sr": "8 Si (4 at 3.23 and 4 at 3.30 Å), 6 Pt (4 at 3.29 and 2 at 3.33 Å) and 2 Ga at 3.33 Å", "Pt1": "4 Si at 2.55 Å, 4 Ga at 3.02 Å and 4 Sr at 3.33 Å", "Pt2": "5 Si (4 at 2.45 and 1 at 2.46 Å) and 4 Sr at 3.29 Å", "Ga": "4 Si at 2.55 Å, 4 Pt at 3.02 Å and 4 Sr at 3.33 Å", "Si1 and Si2": "4 Pt at 2.45 Å, 4 Si at 3.02 Å and 4 Sr at 3.30 Å", "Si3": "3 Pt (1 at 2.46 and 2 at 2.55 Å), 2 Ga at 2.55 Å and 4 Sr at 3.23 Å"}, "shortest_distances_of_other_pairs_Å": {"Pt–Pt": 3.86}, "lowest_mixture_of_other_formulas": [{"formula": "Sr2Pt3Si5", "space_group": "Ibam", "share_of_atoms": 0.5, "formation_energy_eV_per_atom": -0.847, "structure_is_from": "Alexandria"}, {"formula": "SrPt2Si2", "space_group": "C2/c", "share_of_atoms": 0.375, "formation_energy_eV_per_atom": -1.004, "structure_is_from": "our own calculations"}, {"formula": "SrGa4", "space_group": "I4/mmm", "share_of_atoms": 0.125, "formation_energy_eV_per_atom": -0.479, "structure_is_from": "the Materials Project"}], "energy_above_that_mixture_meV_per_atom": 12}, "notes_on_the_results": {"notes": ["No lower state came from starting with parallel spins."]}, "run_times": {"relaxation_and_ground_state": ["The learned potential PET-MAD, first guess at the structure, which DFT may not use (10 atoms): 11 s on 4 vCPUs (AMD EPYC).", "Our DFT code, r²SCAN single point, 5 runs (10 atoms): from 11 s (192 k-points, light settings) to 29 s (486 k-points) on 4 vCPUs (AMD EPYC), summing to 92 s.", "Our DFT code, r²SCAN relaxation (10 atoms, 196 k-points, 5 steps): 25 s on 4 vCPUs (AMD EPYC).", "Our DFT code, r²SCAN single point with band energies (10 atoms, 256 k-points, bands at 126 k-points): 16 s on 16 vCPUs (AMD EPYC).", "Our DFT code, r²SCAN single point with density of states (10 atoms, 147 k-points, 1,176-point k-mesh for the density of states): 20 s on 4 vCPUs (AMD EPYC).", "Our DFT code, r²SCAN+SOC single point with density of states (10 atoms, 147 k-points, 1,176-point k-mesh for the density of states): 35 s on 16 vCPUs (AMD EPYC).", "Together these used 23 vCPU-minutes."]}}